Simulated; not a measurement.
{"formula": "PbB2S4", "space_group": "Cccm", "property": "orbital make-up of the electronic states", "method": {"name": "r²SCAN, with Löwdin's projections of the states", "program": "our DFT code", "known_error": "In our tests on 61 crystals, our DFT code and VASP agreed within 0.05 eV on a centre and 1 point on a share nine times in ten, but another choice of orbitals often changes a share by 10 to 60% of itself, and typically moves a centre by 0.1 eV, or by 0.3 for an early metal's d and 0.7 for a metal's p."}, "notes": ["Our DFT code projects the states on free atoms' orbitals, made orthogonal by Löwdin's method, and our own script averages over energy, so counts and shares are approximate.", "A shell's centre is the mean energy of the middle 80% of its filled states, over all its element's atoms, and its marks are the means around their 10% and 90% points. Its count includes its share of the bonds, so a formally empty shell has one too.", "Energies are from the valence-band top, and states are counted down to −17 eV. A shell may have gaps between its marks, so its centre is a mean and needn't be a level. Weight in a distant band can pull a mark far out, and the centre too.", "The shares of the highest filled and the lowest empty state are means over any states that are degenerate with them. Those within 0.3 eV can differ, since a flatter band nearby can outweigh that state.", "The rest of the states lies in shells that aren't named, such as most elements' outer s, or in no orbital, as between the atoms.", "These states are calculated without spin–orbit coupling, which would split Pb 6p.", "The remaining notes are on the crystal's structure and ground state.", "The gap in r²SCAN is typically 20 to 30% too narrow, by our tests.", "With spin–orbit coupling a gap in r²SCAN is usually too narrow, so it needn't be nearer the real one than the gap without."], "values": {"filled_shells": {"Pb 6s": {"electrons_per_atom": 2.0, "centre_eV": -7.09, "lower_mark_eV": -8.4, "upper_mark_eV": -2.0}, "Pb 6p": {"electrons_per_atom": 1.4, "centre_eV": null, "lower_mark_eV": null, "upper_mark_eV": -1.2}, "B 2p": {"electrons_per_atom": 2.3, "centre_eV": null, "lower_mark_eV": null, "upper_mark_eV": -2.0}, "S 3p": {"electrons_per_atom": 4.4, "centre_eV": -2.96, "lower_mark_eV": -6.7, "upper_mark_eV": -0.7}}, "shares_within_0.3_eV_of_the_valence_band_top_percent": {"S 3p": 87, "Pb 6s": 9, "B 2p": 1, "Pb 6p": 1, "the rest": 2}, "shares_within_0.3_eV_of_the_conduction_band_bottom_percent": {"Pb 6p": 64, "S 3p": 12, "B 2p": 7, "the rest": 17}, "shares_of_the_highest_filled_state_percent": {"S 3p": 88, "Pb 6s": 10, "the rest": 1}, "shares_of_the_lowest_empty_state_percent": {"Pb 6p": 66, "S 3p": 11, "B 2p": 7, "the rest": 16}}, "structure": {"cell": {"a": 5.177, "b": 10.234, "c": 10.254}, "sites": [["Pb", "4a", 0, 0, 0.25], ["B", "8l", 0.0003, 0.2538, 0], ["S", "8k", 0.25, 0.25, 0.1401], ["S", "8l", 0.2447, 0.89, 0]], "relaxed_in": "r²SCAN", "starting_structure": "a calculated one from the Alexandria database"}, "ground_state": {"method": "r²SCAN", "program": "our DFT code", "energy_above_hull_meV_per_atom": 17, "magnetic_order": "none"}, "notes_on_the_results": {"notes": ["Part of Pb 6p lies far down, among the s bands, which pull its lower mark down to −11.3 eV, and can pull its centre too, which comes out at −3.60 eV, so neither is given as a value.", "Part of B 2p lies far down, among the s bands, which pull its lower mark down to −13.6 eV, and can pull its centre too, which comes out at −6.63 eV, so neither is given as a value.", "The remaining notes are on the crystal's structure and ground state.", "The crystal lies 17 meV per atom above another structure of this formula, one built by analogy with a form of SrB₂S₄, in space group P2_1/c."]}, "run_times": {"this_property": ["Our DFT code, r²SCAN single point with density of states (14 atoms, 108 k-points, 864-point k-mesh for the density of states): 15 s on 16 vCPUs (Intel Xeon)."]}}